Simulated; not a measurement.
{"formula": "SrIrPtAl2", "space_group": "P4/nmm", "property": "Mössbauer parameters", "of": {"nucleus": "193Ir"}, "method": {"name": "r²SCAN", "program": "dft", "known_error": "These runs use's own PAW data, which differ from the ground state's."}, "notes": ["Spin–orbit coupling is left out, which can move the gradients at and beside Ir and Pt. In our tests it moved some heavy elements' by next to nothing, and Bi's in Bi₂Se₃ by over half."], "values": {"sites": {"Ir": {"isomer_shift_mm_per_s": 0.4, "quadrupole_splitting_mm_per_s": 4.67, "Vzz_1e21_V_per_m2": 30.3, "asymmetry": 0, "Vzz_axis": "along c"}}}, "structure": {"origin_choice": 2, "cell": {"a": 4.346, "c": 10.239}, "sites": [["Sr", "2c", 0.25, 0.25, 0.2368], ["Ir", "2a", 0.75, 0.25, 0], ["Pt", "2c", 0.25, 0.25, 0.6283], ["Al", "2b", 0.75, 0.25, 0.5], ["Al", "2c", 0.25, 0.25, 0.8847]], "relaxed_in": "r²SCAN", "starting_structure": "a calculated one from the Open Quantum Materials Database"}, "ground_state": {"method": "r²SCAN", "program": "dft", "energy_above_hull_meV_per_atom": 31, "magnetic_order": "none"}, "notes_on_the_results": {"notes": ["The parameters are for atoms at rest. Velocities are for the γ ray of 73 keV. The splitting has the sign of eQVzz, for the ground level's tabulated quadrupole moment Q of +751 mb (Stone, IAEA, INDC(NDS)-0833, 2021).", "By Löwdin's projections in the DFT code, Ir's d orbitals hold 8.23 electrons, and dxy + dx²−y² − (dxz + dyz)/2 − dz² is −0.21, with z along the axis of Vzz. These counts move charge from anions to cations, so they compare only between sites with like neighbours, and to about 0.03 electron. A positive imbalance makes Vzz more positive, but uneven p orbitals, which aren't counted, often outweigh it.", "The isomer shift is against Ir metal, from the density at the nucleus by a straight line that is fitted to the measured shifts of 7 sites. So few sites make the known error itself unsure, and five of them are complex ions, which we calculated in salts of our own choice."]}, "run_times": {"this_property": ["r²SCAN single point with electric field gradients (10 atoms, 2,048 k-points): 70 s on 4 vCPUs (Intel Xeon).", "r²SCAN single point with electric field gradients on a coarser k-mesh as a check (10 atoms, 968 k-points): 38 s on 4 vCPUs (Intel Xeon).", "r²SCAN single point (10 atoms, 486 k-points): 18 s on 4 vCPUs (AMD EPYC).", "Together these used 8.4 vCPU-minutes."]}}